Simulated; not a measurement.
{"formula": "Ra2Cu3O4Br2", "space_group": "I4/mmm", "property": "Bader charges", "method": {"name": "r²SCAN+U (U = 3 eV on Cu), with Bader's analysis of the density", "program": "our DFT code", "known_error": "In our tests on over 100 crystals, our DFT code's and VASP's mean charges of an element differed by 0.01 e in the median, and by about 0.3 e at most, in perchlorates, where our DFT code's match a calculation with all the electrons."}, "notes": ["A Bader charge is not an oxidation state: in a salt it's usually smaller, and in an alloy it also counts how the atoms share the space.", "Our own script averages the atoms' charges, and gives any maximum of the density on a bond between two like atoms of a non-metal or metalloid to those atoms.", "The values leave out spin–orbit coupling.", "The remaining notes are on the crystal's structure and ground state.", "Nearly all the compounds of Ra from which the hull is built are copies of like elements' compounds, so a missing competing phase is likelier than usual.", "In our tests on ten oxides and oxychlorides of divalent Cu, the gap in r²SCAN with a U missed measured ones by 0.4 eV on average, and was from 1.0 too narrow to 0.4 too wide.", "r²SCAN+U can choose the wrong magnetic order, or give one to a crystal that really has none."], "caution": "The crystal's structure or ground state is in some doubt; see the notes after the results.", "values": {"mean_charges_e": {"Ra": 1.62, "Cu": 1.1, "O": -1.23, "Br": -0.81}, "mean_basin_volumes_Å3": {"Ra": 29.1, "Cu": 13.3, "O": 14.5, "Br": 41.5}}, "structure": {"cell": {"a": 5.553, "c": 15.761}, "sites": [["Ra", "4e", 0, 0, 0.3708], ["Cu", "2a", 0, 0, 0], ["Cu", "4c", 0, 0.5, 0], ["O", "8h", 0.2464, 0.2464, 0], ["Br", "4d", 0, 0.5, 0.25]], "relaxed_in": "r²SCAN+U (U = 3 eV on Cu)", "starting_structure": "a guess, made by putting other elements into another crystal's structure, with its cell estimated from like compounds, by learned potentials and a fit to DFT's volumes"}, "ground_state": {"method": "r²SCAN+U", "program": "our DFT code", "energy_above_hull_meV_per_atom": 0, "magnetic_order": "ferrimagnetic", "kind_of_order_is_decided_in_this_method": false}, "notes_on_the_results": {"notes": ["The remaining notes are on the crystal's structure and ground state.", "The magnetic order is undecided, since most of the net moment is that of Cu spins, alone or in chains or layers, on which the other spins' couplings largely cancel, and no order was obtained that differs only in that these alternate."]}, "run_times": {"this_property": ["Our DFT code, r²SCAN+U single point with Bader charges (11 atoms, 147 k-points, spin-polarised): 1.7 min on 4 vCPUs (Intel Xeon)."]}}